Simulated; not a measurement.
{"formula": "Tl3U3PuTe8", "space_group": "R-3m", "property": "magnetic ground state among collinear orders", "method": {"name": "r²SCAN+rVV10", "program": "dft", "known_error": "On compounds of Ce, Yb and the actinides in our tests, it told rightly whether a magnet has a net moment or is an antiferromagnet in 29 of 41, and gave moments to 30 of 43 that have no magnetic order."}, "notes": ["The moments are spins alone, and a site's is that within a sphere whose radius is about 0.4 of its atom's shortest bond.", "A label such as Te1 counts that element's sites, in the structure's order.", "The values with spin–orbit coupling rest on a further run, with no atom moved and the spins started along c. All the others leave it out. A small change in an actinide's spin doesn't show that the coupling matters little.", "The polarisation is averaged over about 0.1 eV.", "A partly filled 5f shell has several states in r²SCAN, and a calculation can end in one that is up to 0.1 eV per atom above the lowest, with another gap and another ranking of the magnetic orders. In our tests, r²SCAN's volumes for metals with moments on uranium, plutonium or americium ran from 6% too small to 15% too large.", "The moments on uranium and plutonium are the spins alone, without the orbital moment, which opposes the spin and is usually as large or larger. The real moments on uranium and plutonium, and their order, may be quite different, and in many such metals they vanish. With five 5f electrons plutonium's real moment is about 1 μB at most, and with six it is zero, so a larger spin here doesn't mean a larger real moment.", "r²SCAN+rVV10 can give a metal moments that are too large, or that the real one lacks, and can choose the wrong order."], "caution": "Some of these results are doubtful; see the notes after them.", "values": {"magnetic_order": "ferromagnetic", "kind_of_order_is_decided_in_this_method": false, "net_moment_μB_per_formula_unit": 13.0, "magnetisation_T": 0.27, "site_moments_μB": {"U": 2.56, "Pu": 5.0, "Te1": -0.07, "Te2": -0.08}, "spin_polarisation_at_fermi_level_percent": 100, "whole_band_gap_of_the_insulating_spin_eV": 1.76, "with_spin_orbit": {"sizes_of_spin_moments_μB": {"U": 2.43, "Pu": 4.82}, "net_spin_moment_μB_per_formula_unit": 12.55}, "without_it_on_the_same_k_points": {"sizes_of_spin_moments_μB": {"U": 2.56, "Pu": 4.99}, "net_spin_moment_μB_per_formula_unit": 13.0}, "list_of_orders_from_another_structure_or_filling": [{"order": "spins opposed in 1/3 of the U–U pairs at 4.42 Å, 1/3 of the Pu–U pairs at 4.42 Å and 1/3 of the U–U pairs at 8.57 Å", "energy_meV_per_magnetic_atom": -5.9}, {"order": "parallel spins", "energy_meV_per_magnetic_atom": 0}, {"order": "spins opposed in 2/3 of the U–U pairs at 4.42 Å, 2/3 of the Pu–U pairs at 4.42 Å and 2/3 of the U–U pairs at 8.57 Å", "energy_meV_per_magnetic_atom": 5.5}, {"order": "Pu opposed to U (spins opposed in none of the U–U pairs at 4.42 Å, all of the Pu–U pairs at 4.42 Å and none of the U–U pairs at 8.57 Å)", "energy_meV_per_magnetic_atom": 25}]}, "structure": {"cell": {"a": 8.935, "c": 24.196}, "sites": [["Tl", "9d", 0.5, 0, 0.5], ["U", "9e", 0.5, 0, 0], ["Pu", "3a", 0, 0, 0], ["Te", "6c", 0, 0, 0.2597], ["Te", "18h", 0.1643, 0.8357, 0.5935]], "relaxed_in": "r²SCAN+rVV10", "starting_structure": "a calculated one from the Alexandria database"}, "ground_state": {"method": "r²SCAN+rVV10", "program": "dft", "energy_above_hull_meV_per_atom": 17}, "notes_on_the_results": {"notes": ["By their coarse meshes of k-points, the list's energies can be several meV off.", "The runs in the list of orders had another structure, spin state or filling of the orbitals than the ground state, so their energies don't measure the coupling of its spins.", "The magnetic order is undecided, since no other order was obtained on this structure. The values are for the one that reached it.", "This is the lowest state found from seven collinear starts. The list's distances and energies, per U or Pu atom, are from rougher runs with fewer k-points, on the structure to which parallel spins first relaxed. The differences below zero are too small for those runs to tell, and the lowest had no final run. The list leaves out further states, from +11.9 up.", "Parallel spins gain 48 meV per U or Pu atom by a distortion that changes the crystal's symmetry, to which an opposed start led. Much of that gain may come from another filling of the f orbitals, and not from the atoms' moves. No other order was obtained there, so none is compared with it.", "It is a half-metal, with its gap in the minority spin. DFT can miss strong correlation in the 5f bands of uranium and plutonium, so the real states at the Fermi level may be quite different."]}}